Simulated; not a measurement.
{"material": "amorphous SiO₂/largely crystalline HfO₂ with an oxide layer of 75% Yb and 25% Ti", "family": "dipole layers between amorphous silica and largely crystalline hafnia", "design": {"dopant": "Ti", "codopant": "Yb", "share": 75}, "added_cations_1e14_per_cm2": {"Ti": 1.81, "Yb": 5.44}, "method": "Learned potentials made this structure. NEP89 quenched the two films, and PET-MAD relaxed them, and then, with every mass set to 25 u, melted the middle of the stack at 5000 K, held it at 3200 K for 4.5 ps, cooled it to 1400 K in 9 ps and then to 100 K, and relaxed it. r²SCAN in VASP at 420 eV (PAW, Γ point, dipole correction) then relaxed it for up to 12 steps, towards 0.12 eV/Å. Atoms tagged 0 stayed where the potentials put them, and those tagged 2 moved as one body. A threshold shift is the vacuum step of a blank, which is the same stack with a layer of HfO₂, less this stack's. The learned potential is poor for open 4f shells, so it melted Lu in place of Yb, and only the DFT relaxation tells the two apart. There Yb is trivalent, with its 4f electrons held in the core, so their levels are left out of the gap. Our DFT code has no PAW file of Eu, Gd or Yb with 4f in the core, so VASP calculated these cells. The undoped ones are our DFT code's.", "check_against_measurements": "This method missed its check: for six elements, differences between mean shifts were 0.32 V off, where 0.25 was allowed and predicting no change gives 0.44. That supports a large change's direction, and not its size. The other quantities are unchecked. Measured with Ti alone, in other stacks: about +0.25 V for 1 nm of its oxide (Maeng et al., Applied Physics Letters 96, 082905, 2010). No measured shift was compared for Yb.", "limits": "There is no silicon channel, gate metal or fixed charge, and the layer was put at the interface by hand. The potentials have no explicit long-range electrostatics. PET-MAD's energies favour large dipoles more than r²SCAN's do, so it probably exaggerates differences between layers. The slab's free faces can set its gap. The melt's height is fixed by an assumed volume for each oxide, which the added thickness mostly repeats.", "note": "This is one small glass. Its step scatters from glass to glass by 0.6 to 1.2 V, depending on the layer, so only the mean of many is a prediction. A state's shares are of its weight inside VASP's PAW spheres, and another division would give other shares.", "zero_of_the_shifts": "The blank only adds HfO₂ to HfO₂, which should shift nothing, yet its vacuum step lies 0.26 ± 0.05 V from that of the stack with no layer, for an unknown cause. So the zero of these shifts is unsure by about that much, and those from the blank were mostly more negative than the measured ones. This layer's mean shift is negative from the blank and positive from the stack with no layer, so the calculation doesn't show which way it moves a threshold.", "threshold_shift_of_all_cells_V": {"mean": -0.137, "standard_error": 0.068, "cells": 126, "mean_from_the_stack_with_no_layer": 0.123}, "r2SCAN": {"vacuum_step_hafnia_less_silica_eV": 0.455, "slab_gap_eV": 3.054, "highest_filled_state_shares": {"O": 0.94, "Si": 0.0, "Hf": 0.06, "Ti": 0.0, "Yb": 0.0}, "lowest_empty_state_shares": {"O": 0.1, "Si": 0.01, "Hf": 0.03, "Ti": 0.85, "Yb": 0.02}, "threshold_shift_V": -1.745, "largest_force_left_eV_per_angstrom": 0.151, "dopants": {"Ti": {"effective_coordination_number": 4.77, "oxygen_bond_angstrom": 1.905, "share_of_its_oxygens_on_Si": 0.11, "share_of_its_oxygens_on_Hf": 0.67}, "Yb": {"effective_coordination_number": 5.73, "oxygen_bond_angstrom": 2.219, "share_of_its_oxygens_on_Si": 0.45, "share_of_its_oxygens_on_Hf": 0.59}}, "Si_O_Si_bridges": 40, "oxygens_on_one_Si": 16, "O_O_bonds": 0}, "structure_from_the_learned_potentials": {"cell_angstrom": [10.5, 10.5, 29.0], "elements": "O O O Si O Si Si Si Si O O O Si O O Si O O Si O Si O O Si O Si O Si O Si O O O O O Si O O Si O Si O O O O O O Si O O O O O O O Si O Si Si Si Si O Si O O O O O Si O O O O Hf O Hf Hf O O O O O O O O O Hf Hf O O O Hf O Hf O O O O Hf O Hf O O O Hf O Hf Hf O O O O Hf Hf Hf O Hf Hf O Hf O O O Hf Hf Hf O O O Hf O Hf O O O O O O O O Hf O O O O Ti O O Yb O O Yb Yb O O Yb O O O O O O Ti Yb Yb", "tags": "101001111001011111000011000010001111110101010010000100011110101101010100221221221222211121211122222122112111212212211112111122121221112121111222111111111111111111111", "positions_angstrom": [[3.513, 3.322, 10.404], [8.64, 5.703, 7.584], [2.062, 9.802, 9.32], [5.654, 4.928, 6.774], [6.681, 10.021, 8.884], [5.965, 0.932, 9.214], [0.862, 2.84, 16.423], [0.852, 6.11, 10.166], [2.107, 3.442, 9.608], [6.353, 4.644, 8.221], [8.553, 8.902, 7.466], [3.398, 1.957, 12.745], [1.719, 0.686, 8.565], [8.77, 0.43, 12.64], [7.442, 6.207, 11.745], [9.384, 9.863, 11.614], [4.735, 0.379, 10.139], [0.463, 9.777, 11.771], [2.967, 1.622, 5.996], [2.766, 3.223, 5.685], [8.082, 9.222, 8.963], [2.188, 3.916, 8.054], [7.64, 7.839, 9.72], [3.796, 3.376, 12.024], [8.873, 7.211, 5.437], [7.969, 4.474, 8.431], [9.904, 9.843, 5.425], [2.728, 4.519, 6.639], [9.488, 4.596, 12.589], [0.227, 0.651, 5.966], [0.451, 7.987, 6.807], [4.494, 1.259, 5.503], [7.651, 2.782, 12.851], [9.082, 9.985, 9.992], [8.395, 4.476, 9.99], [2.696, 8.288, 9.452], [1.486, 1.892, 9.679], [8.499, 8.544, 12.165], [8.563, 2.838, 6.043], [5.948, 0.768, 12.799], [8.208, 5.837, 6.013], [6.75, 1.849, 10.346], [2.876, 1.287, 7.59], [3.64, 9.905, 12.284], [8.455, 3.114, 7.657], [5.592, 3.574, 5.909], [9.947, 6.413, 10.863], [9.53, 8.482, 6.252], [0.432, 0.506, 7.582], [6.58, 5.996, 5.966], [1.726, 0.815, 5.304], [1.867, 7.331, 10.491], [4.114, 5.325, 6.9], [0.811, 6.047, 8.593], [7.326, 1.817, 5.628], [7.33, 7.765, 11.303], [6.034, 8.711, 11.725], [4.675, 9.531, 11.121], [6.505, 6.837, 16.185], [1.43, 6.865, 7.341], [6.514, 2.068, 11.966], [1.761, 5.754, 6.19], [8.805, 5.321, 11.351], [1.272, 4.546, 10.528], [8.563, 4.352, 5.357], [6.075, 5.715, 15.17], [5.712, 1.647, 7.741], [4.164, 8.391, 10.072], [5.797, 2.002, 6.171], [5.316, 7.483, 17.12], [2.737, 7.598, 7.971], [9.898, 2.016, 5.662], [8.217, 3.093, 21.883], [9.691, 10.092, 23.267], [5.247, 9.627, 14.953], [9.693, 3.092, 23.267], [1.854, 8.342, 22.164], [6.732, 8.305, 19.865], [0.487, 4.84, 23.635], [2.967, 6.592, 21.88], [1.494, 10.393, 17.888], [5.688, 6.594, 21.686], [8.546, 1.343, 23.696], [3.294, 4.842, 23.694], [8.215, 6.595, 21.884], [5.429, 3.35, 12.19], [1.757, 0.633, 12.414], [4.223, 9.116, 16.697], [0.486, 8.343, 23.638], [2.128, 0.056, 14.232], [5.687, 10.092, 21.686], [5.826, 6.47, 19.305], [3.907, 6.424, 19.453], [0.573, 6.588, 19.482], [0.44, 3.091, 21.679], [5.735, 1.342, 23.643], [2.969, 3.092, 21.879], [8.546, 8.344, 23.696], [4.441, 3.091, 23.27], [6.82, 1.399, 20.134], [7.104, 1.343, 22.171], [3.293, 1.343, 23.693], [2.3, 3.086, 17.163], [1.287, 6.269, 14.64], [7.106, 4.843, 22.17], [1.594, 8.321, 20.086], [3.218, 4.824, 18.52], [0.435, 9.994, 19.559], [0.438, 10.091, 21.68], [10.315, 3.224, 17.627], [0.438, 6.593, 21.681], [8.547, 4.845, 23.695], [4.259, 0.733, 14.28], [7.102, 8.344, 22.173], [1.856, 4.84, 22.164], [9.864, 8.339, 18.948], [5.903, 3.162, 19.415], [6.21, 10.192, 19.316], [7.413, 6.355, 17.527], [4.438, 10.092, 23.27], [8.078, 0.662, 15.231], [6.816, 4.894, 20.091], [9.622, 5.058, 19.251], [8.78, 4.715, 17.473], [1.855, 1.343, 22.163], [9.691, 6.593, 23.267], [3.866, 3.097, 19.42], [5.735, 4.842, 23.64], [1.656, 1.472, 19.963], [4.438, 6.591, 23.27], [5.69, 3.091, 21.685], [7.051, 1.703, 16.674], [0.478, 1.33, 15.903], [4.366, 9.821, 18.584], [3.293, 8.342, 23.692], [3.427, 0.502, 16.223], [0.486, 1.343, 23.635], [7.394, 10.228, 17.686], [8.042, 3.394, 15.618], [9.662, 1.123, 19.552], [0.097, 2.799, 19.661], [2.966, 10.092, 21.88], [8.215, 10.093, 21.883], [5.734, 8.342, 23.645], [7.389, 8.019, 15.46], [0.993, 7.05, 16.128], [0.665, 2.2, 12.829], [5.472, 1.584, 17.987], [8.722, 8.455, 17.139], [9.806, 6.392, 16.689], [2.476, 8.434, 16.197], [7.258, 9.741, 13.931], [6.416, 3.888, 14.315], [1.703, 6.201, 17.753], [5.529, 2.132, 15.206], [9.34, 2.138, 14.059], [0.02, 8.901, 15.974], [1.656, 4.781, 19.986], [5.21, 4.754, 18.09], [7.572, 3.151, 18.084], [3.079, 4.547, 12.79], [0.407, 3.694, 15.148], [1.384, 10.163, 16.027], [3.264, 1.362, 18.286], [1.023, 4.544, 13.342]]}, "structure_after_r2SCAN": {"cell_angstrom": [10.5, 10.5, 29.0], "elements": "O O O Si O Si Si Si Si O O O Si O O Si O O Si O Si O O Si O Si O Si O Si O O O O O Si O O Si O Si O O O O O O Si O O O O O O O Si O Si Si Si Si O Si O O O O O Si O O O O Hf O Hf Hf O O O O O O O O O Hf Hf O O O Hf O Hf O O O O Hf O Hf O O O Hf O Hf Hf O O O O Hf Hf Hf O Hf Hf O Hf O O O Hf Hf Hf O O O Hf O Hf O O O O O O O O Hf O O O O Ti O O Yb O O Yb Yb O O Yb O O O O O O Ti Yb Yb", "tags": "101001111001011111000011000010001111110101010010000100011110101101010100221221221222211121211122222122112111212212211112111122121221112121111222111111111111111111111", "positions_angstrom": [[3.582, 3.427, 10.261], [8.64, 5.703, 7.584], [2.082, 9.804, 9.298], [5.654, 4.928, 6.774], [6.681, 10.021, 8.884], [5.977, 0.938, 9.18], [0.916, 3.002, 16.123], [0.87, 6.132, 10.159], [2.124, 3.46, 9.594], [6.353, 4.644, 8.221], [8.553, 8.902, 7.466], [3.473, 2.043, 12.512], [1.719, 0.686, 8.565], [8.852, 0.546, 12.468], [7.479, 6.244, 11.761], [9.465, 9.919, 11.524], [4.741, 0.411, 10.09], [0.545, 9.829, 11.645], [2.967, 1.622, 5.996], [2.766, 3.223, 5.685], [8.082, 9.222, 8.963], [2.188, 3.916, 8.054], [7.669, 7.833, 9.714], [3.894, 3.478, 11.873], [8.873, 7.211, 5.437], [7.969, 4.474, 8.431], [9.904, 9.843, 5.425], [2.728, 4.519, 6.639], [9.52, 4.612, 12.561], [0.227, 0.651, 5.966], [0.451, 7.987, 6.807], [4.494, 1.259, 5.503], [7.717, 2.897, 12.635], [9.13, 10.001, 9.908], [8.407, 4.506, 9.98], [2.73, 8.296, 9.449], [1.536, 1.888, 9.7], [8.563, 8.616, 12.102], [8.563, 2.838, 6.043], [6.006, 0.849, 12.59], [8.208, 5.837, 6.013], [6.814, 1.901, 10.199], [2.876, 1.287, 7.59], [3.695, 9.974, 12.236], [8.455, 3.114, 7.657], [5.592, 3.574, 5.909], [9.972, 6.43, 10.86], [9.53, 8.482, 6.252], [0.432, 0.506, 7.582], [6.58, 5.996, 5.966], [1.726, 0.815, 5.304], [1.902, 7.331, 10.478], [4.114, 5.325, 6.9], [0.811, 6.047, 8.593], [7.326, 1.817, 5.628], [7.376, 7.802, 11.305], [6.084, 8.758, 11.686], [4.724, 9.571, 11.09], [6.52, 7.013, 15.841], [1.43, 6.865, 7.341], [6.585, 2.152, 11.804], [1.761, 5.754, 6.19], [8.818, 5.34, 11.343], [1.287, 4.563, 10.523], [8.563, 4.352, 5.357], [6.062, 5.932, 14.792], [5.712, 1.647, 7.741], [4.2, 8.418, 10.05], [5.797, 2.002, 6.171], [5.342, 7.668, 16.78], [2.737, 7.598, 7.971], [9.898, 2.016, 5.662], [8.262, 3.306, 21.471], [9.736, 10.305, 22.856], [5.303, 9.798, 14.756], [9.738, 3.305, 22.856], [1.898, 8.555, 21.753], [6.783, 8.502, 19.462], [0.532, 5.053, 23.223], [3.012, 6.805, 21.468], [1.536, 10.578, 17.568], [5.732, 6.807, 21.274], [8.59, 1.556, 23.284], [3.339, 5.055, 23.282], [8.26, 6.808, 21.472], [5.518, 3.45, 11.98], [1.81, 0.766, 12.18], [4.214, 9.276, 16.436], [0.531, 8.556, 23.226], [2.133, 0.242, 13.994], [5.731, 10.305, 21.275], [5.859, 6.668, 18.936], [3.944, 6.616, 19.057], [0.612, 6.769, 19.111], [0.485, 3.304, 21.268], [5.78, 1.555, 23.231], [3.014, 3.305, 21.468], [8.591, 8.557, 23.285], [4.485, 3.304, 22.858], [6.858, 1.609, 19.749], [7.149, 1.556, 21.76], [3.338, 1.556, 23.281], [2.365, 3.237, 16.816], [1.275, 6.509, 14.242], [7.15, 5.056, 21.758], [1.628, 8.514, 19.687], [3.258, 5.016, 18.15], [0.452, 10.174, 19.199], [0.482, 10.304, 21.269], [10.361, 3.413, 17.298], [0.483, 6.806, 21.269], [8.592, 5.058, 23.283], [4.301, 0.872, 14.076], [7.147, 8.556, 21.761], [1.901, 5.053, 21.753], [9.895, 8.515, 18.611], [5.931, 3.37, 19.055], [6.218, 10.394, 18.99], [7.435, 6.515, 17.164], [4.482, 10.305, 22.859], [8.134, 0.888, 14.978], [6.854, 5.099, 19.696], [9.674, 5.229, 18.892], [8.81, 4.884, 17.117], [1.9, 1.556, 21.752], [9.736, 6.806, 22.856], [3.907, 3.307, 19.049], [5.78, 5.054, 23.228], [1.66, 1.684, 19.583], [4.483, 6.804, 22.858], [5.735, 3.304, 21.274], [7.089, 1.877, 16.403], [0.484, 1.51, 15.6], [4.378, 10.009, 18.281], [3.338, 8.555, 23.28], [3.463, 0.657, 15.948], [0.531, 1.556, 23.224], [7.399, 10.407, 17.359], [8.107, 3.627, 15.338], [9.681, 1.287, 19.163], [0.066, 2.98, 19.308], [3.01, 10.305, 21.468], [8.26, 10.306, 21.472], [5.779, 8.555, 23.233], [7.438, 8.182, 15.144], [0.991, 7.242, 15.785], [0.749, 2.324, 12.576], [5.498, 1.76, 17.659], [8.716, 8.618, 16.866], [9.823, 6.569, 16.376], [2.476, 8.607, 15.876], [7.322, 9.92, 13.768], [6.478, 4.075, 14.053], [1.736, 6.37, 17.365], [5.581, 2.308, 14.911], [9.42, 2.343, 13.821], [-0.003, 9.072, 15.671], [1.716, 5.012, 19.604], [5.246, 4.945, 17.706], [7.626, 3.323, 17.772], [3.225, 4.656, 12.667], [0.491, 3.881, 14.861], [1.384, 10.319, 15.728], [3.294, 1.549, 17.978], [1.134, 4.714, 13.109]]}, "run_times": ["melt and quench of 2 cells with the learned potential PET-MAD, 64 runs (165 atoms): 2,220 to 6,643 s each on 4 vCPUs (AMD EPYC, Intel Xeon).", "r²SCAN relaxation in VASP, 127 runs (165 atoms): 1,233 to 15,288 s each on 16 vCPUs (AMD EPYC, Intel Xeon).", "HSE06 single point in VASP, 4 runs (165 atoms): 1,239 to 1,842 s each on 16 vCPUs (AMD EPYC, Intel Xeon)."]}